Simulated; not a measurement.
{"what": "the Si 2p XPS line, atom by atom", "series": ["the Si 2p line in this stack, by the atom's bonds and depth, with typical atoms of the commonest and the most unlike bondings", "the Si 2p line of a film, from that of the Si beside it, by the film", "the Si 2p line of Si in each bonding at an interface, from that of the Si there, by the stack"], "stack": "Si₂N₂O on Si(001)", "model": "The clean cell has 244 atoms and is 11.5 × 11.5 Å in the plane. It repeats 18 Å of Si and 10 Å of amorphous Si₂N₂O, with no vacuum. In the plane the Si has r²SCAN's lattice constant (a = 5.444 Å). The film is one small, fully bonded network of about 2.9 g/cm³, which stands in for the glass. The channel's atoms with one, two and three bonds to O or N number 2, 6 and 1 at interface 1, and 2, 6 and 1 at interface 2. The cell is one of 48 networks that were annealed by switching bonds under a model of springs, with eight H atoms on chosen sorts of site. The learned potential PET-MAD relaxed the lowest, and r²SCAN chose among eight for a low energy, a clean gap, a small field in the channel and a usual density. The first choice broke bonds as it aged, and this is a later one. The cell was aged until 47 anneals and pushes with PET-MAD proposed nothing that r²SCAN put 0.01 eV lower. r²SCAN then relaxed its atoms and its period. A real interface has many local structures, and this is only one.", "method": "XPS binding energies by ΔSCF in VASP 6.6.1, with plane waves to 420 eV and PAW potentials, in the screened hybrid HSE06, the meta-GGA r²SCAN and the GGA PBEsol, each self-consistent. A binding energy is the total energy with one core electron taken from one atom, less the ground state's, with the atoms held. The valence electrons relax about the hole. The hole is spherical and has no spin, and the other core electrons are frozen, so there are no multiplets, spin–orbit splittings, satellites or widths. The structures were relaxed beforehand in our DFT code's HSE06. The runs have the one k-point (¼, ¼, ¼). The electron leaves the cell, and the hole's periodic images are removed by this study's own solution of Komsa and Pasquarello's model, with the layers' calculated optical permittivities. That leaves a lone hole at its nearest interface, with the thick layer on each side going on for ever, and with any layer of under 8.5 Å between them as it is. No layer has free carriers. The PAW files are H, N, O and Si_GW. VASP's warning from BRMIX comes once, as a charged cell's run starts from neutral atoms' densities, and is harmless there. Where mixing didn't settle, a run went on by direct minimisation, and any error from FEXCP is that first try's.", "known_errors": "Against measurements, this study's HSE06 values (r²SCAN's at metals) were off on average by 0.32 eV (28.4%) in 55 shifts of atoms at interfaces or defects (with the right sign in 50 of the 51 of 0.3 eV or more), 0.33 eV (12.1%) in 16 shifts between layers (with the right sign in 16 of the 16 of 0.3 eV or more) and 0.42 eV (42% of a typical shift of 1 eV) in 38 lines counted from another element's or from a metal's Fermi level. Our marks are 25% with nine right signs in ten for each of the first two groups, and 0.5 eV for the third. By those, the first misses. Without GeO₂'s values, whose miss led us to change Ge's PAW file, the first group was 0.29 eV (26.6%) off, and the first misses. 49 more measured values have no calculated one. A measured peak's assignment to a bonding is itself often inferred, and some were measured on another shell, as Ga's and Ge's 3d. Of the shifts in the first two groups, Si's 36 were 0.20 eV (10.8%) off. As a test of the frozen core, HSE06's shifts between gas molecules were set against all-electron ΔSCF in PySCF: Si 2p was, on average over 5 shifts, 0.26 eV (12%) too large. In r²SCAN, a cell of twice the area moved six shifts in three clean stacks by up to 0.04 eV (4% of a shift of 1 eV), and a 4 × 4 mesh of k-points by up to 0.01. A shift between two layers includes this model's interface dipole. Its error can only be judged from the band offsets, which have the functional's own error too.", "conventions": "A shift is positive where the binding energy is higher, and counts from a layer's mean line in the clean stack: Si 2p from that of the Si. A mean line is that of the layer's regular inner atoms, with their mean initial state and the mean screening of up to three of them. A shift's initial-state part is that of the core's Kohn–Sham level in the ground state, and its final-state part is the rest, which comes from how the hole is screened. Each binding energy is calculated as a difference from the same line in a gas, and put on an absolute scale by the measured Si 2p at 107.3 eV in SiH₄ (as given in Ozaki, arXiv:1607.05544, 2016). A shift uses no measured value. The valence edge of Si is its bulk's, at the layer's middle in the clean stack, in each functional's own bands, and a crystal's includes spin–orbit coupling. Its distance from this cell's last filled level is our DFT code's, with r²SCAN's for PBEsol. A measurement from the Fermi level is higher by that level's height over the edge. An IAO charge is an atom's charge in our DFT code's intrinsic atomic orbitals, in HSE06, without the hole. Atoms keep their numbers in the clean stack. A depth counts from the plane that divides two layers, which an interface's own atoms can lie on either side of. Both interfaces are Si(001) under Si₂N₂O.", "mean_lines": [{"line": "Si 2p", "layer": "Si", "inner_atoms": 81, "of_which_a_hole_counts_in_the_mean": 1, "shift_eV": "the zero", "Si 2p binding energy from the valence edge of Si, eV": {"HSE06": 99.16, "r²SCAN": 99.3, "PBEsol": 99.62}, "standard_deviation_of_their_initial_state_shifts_in_PBEsol_eV": 0.12, "slope_of_the_layer's_initial_state_shifts_along_z_in_PBEsol_eV_per_nm": -0.03, "part of the line that is screening by the other layers, in the continuum model, eV": 0.02}, {"line": "Si 2p", "layer": "amorphous Si₂N₂O", "inner_atoms": 18, "of_which_a_hole_counts_in_the_mean": 3, "shift_eV": {"HSE06": 2.82, "r²SCAN": 2.94, "PBEsol": 2.61}, "Si 2p binding energy from the valence edge of Si, eV": {"HSE06": 101.98, "r²SCAN": 102.24, "PBEsol": 102.23}, "standard_deviation_of_their_initial_state_shifts_in_PBEsol_eV": 0.3, "slope_of_the_layer's_initial_state_shifts_along_z_in_PBEsol_eV_per_nm": 0.22, "part of the line that is screening by the other layers, in the continuum model, eV": -0.16}], "atoms_with_a_hole": [{"atom": "Si113", "place": "1.3 Å into the Si from interface 1", "bonds_angstrom": {"Si213": 2.3, "Si108": 2.333, "Si104": 2.396, "Si111": 2.527}, "iao_charge": -0.08, "Si 2p shift, eV": {"HSE06": -0.17, "r²SCAN": -0.19, "PBEsol": -0.17}, "parts_of_PBEsol's_shift_eV": {"initial_state": -0.17, "final_state": 0.0}}, {"atom": "Si111", "place": "1.1 Å into the Si from interface 1", "bonds_angstrom": {"O227": 1.675, "Si102": 2.334, "Si107": 2.394, "Si113": 2.527}, "iao_charge": 0.59, "Si 2p shift, eV": {"HSE06": 1.22, "r²SCAN": 1.22, "PBEsol": 1.09}, "parts_of_PBEsol's_shift_eV": {"initial_state": 0.89, "final_state": 0.2}}, {"atom": "Si109", "place": "0.8 Å into the Si from interface 1", "bonds_angstrom": {"O237": 1.655, "N157": 1.805, "Si100": 2.372, "Si105": 2.448}, "iao_charge": 0.96, "Si 2p shift, eV": {"HSE06": 1.97, "r²SCAN": 1.98, "PBEsol": 1.78}, "parts_of_PBEsol's_shift_eV": {"initial_state": 1.3, "final_state": 0.48}}, {"atom": "Si118", "place": "0.3 Å into the amorphous Si₂N₂O from interface 1", "bonds_angstrom": {"N173": 1.73, "N138": 1.78, "Si116": 2.267, "Si115": 2.447}, "iao_charge": 0.82, "Si 2p shift, eV": {"HSE06": 0.98, "r²SCAN": 1.02, "PBEsol": 0.89}, "parts_of_PBEsol's_shift_eV": {"initial_state": 0.38, "final_state": 0.51}}, {"atom": "Si207", "place": "1.3 Å into the amorphous Si₂N₂O from interface 1", "bonds_angstrom": {"O221": 1.642, "N131": 1.734, "N173": 1.737, "N156": 1.793}, "iao_charge": 1.55, "Si 2p shift, eV": {"HSE06": 2.83, "r²SCAN": 2.92, "PBEsol": 2.58}, "parts_of_PBEsol's_shift_eV": {"initial_state": 1.34, "final_state": 1.24}}, {"atom": "Si206", "place": "3.9 Å into the amorphous Si₂N₂O from interface 1", "bonds_angstrom": {"O231": 1.647, "N169": 1.745, "N121": 1.772, "N125": 1.805}, "iao_charge": 1.58, "Si 2p shift, eV": {"HSE06": 3.49, "r²SCAN": 3.59, "PBEsol": 3.24}, "parts_of_PBEsol's_shift_eV": {"initial_state": 1.72, "final_state": 1.52}}, {"atom": "Si186", "place": "4.1 Å into the amorphous Si₂N₂O from interface 1", "bonds_angstrom": {"O228": 1.585, "O222": 1.594, "N151": 1.684, "N141": 1.685}, "iao_charge": 1.66, "Si 2p shift, eV": {"HSE06": 2.51, "r²SCAN": 2.64, "PBEsol": 2.32}, "parts_of_PBEsol's_shift_eV": {"initial_state": 0.63, "final_state": 1.69}}, {"atom": "Si193", "place": "4.2 Å into the amorphous Si₂N₂O from interface 2", "bonds_angstrom": {"O222": 1.62, "O243": 1.624, "N126": 1.733, "N148": 1.777}, "iao_charge": 1.64, "Si 2p shift, eV": {"HSE06": 3.25, "r²SCAN": 3.34, "PBEsol": 2.99}, "parts_of_PBEsol's_shift_eV": {"initial_state": 1.38, "final_state": 1.61}}, {"atom": "Si179", "place": "3.8 Å into the amorphous Si₂N₂O from interface 2", "bonds_angstrom": {"N167": 1.688, "N143": 1.757, "N164": 1.769, "N126": 1.77}, "iao_charge": 1.51, "Si 2p shift, eV": {"HSE06": 2.69, "r²SCAN": 2.78, "PBEsol": 2.49}, "parts_of_PBEsol's_shift_eV": {"initial_state": 1.09, "final_state": 1.4}}, {"atom": "Si175", "place": "3.4 Å into the amorphous Si₂N₂O from interface 2", "bonds_angstrom": {"H176": 1.433, "O232": 1.67, "N151": 1.706, "N160": 1.752}, "iao_charge": 1.38, "Si 2p shift, eV": {"HSE06": 2.41, "r²SCAN": 2.51, "PBEsol": 2.21}, "parts_of_PBEsol's_shift_eV": {"initial_state": 0.65, "final_state": 1.56}}, {"atom": "Si194", "place": "0.8 Å into the amorphous Si₂N₂O from interface 2", "bonds_angstrom": {"N130": 1.676, "N139": 1.71, "N152": 1.781, "Si1": 2.302}, "iao_charge": 1.13, "Si 2p shift, eV": {"HSE06": 1.42, "r²SCAN": 1.47, "PBEsol": 1.26}, "parts_of_PBEsol's_shift_eV": {"initial_state": 0.43, "final_state": 0.83}}, {"atom": "Si7", "place": "0.7 Å into the Si from interface 2", "bonds_angstrom": {"N130": 1.737, "N124": 1.789, "Si17": 2.388, "Si18": 2.399}, "iao_charge": 0.87, "Si 2p shift, eV": {"HSE06": 1.62, "r²SCAN": 1.64, "PBEsol": 1.45}, "parts_of_PBEsol's_shift_eV": {"initial_state": 0.98, "final_state": 0.47}}, {"atom": "Si8", "place": "1.0 Å into the Si from interface 2", "bonds_angstrom": {"H120": 1.474, "Si16": 2.363, "Si17": 2.378, "Si2": 2.437}, "iao_charge": 0.11, "Si 2p shift, eV": {"HSE06": 0.17, "r²SCAN": 0.18, "PBEsol": 0.13}, "parts_of_PBEsol's_shift_eV": {"initial_state": -0.04, "final_state": 0.17}}, {"atom": "Si1", "place": "1.1 Å into the Si from interface 2", "bonds_angstrom": {"N135": 1.763, "Si194": 2.302, "Si11": 2.317, "Si13": 2.35}, "iao_charge": 0.36, "Si 2p shift, eV": {"HSE06": 0.38, "r²SCAN": 0.39, "PBEsol": 0.34}, "parts_of_PBEsol's_shift_eV": {"initial_state": 0.05, "final_state": 0.29}}, {"atom": "Si62", "place": "9.0 Å into the Si from interface 2", "bonds_angstrom": {"Si71": 2.345, "Si53": 2.354, "Si50": 2.367, "Si70": 2.377}, "iao_charge": 0.0, "Si 2p shift, eV": {"HSE06": 0.0, "r²SCAN": 0.0, "PBEsol": 0.0}, "parts_of_PBEsol's_shift_eV": {"initial_state": 0.0, "final_state": 0.0}}], "agreement_of_the_functionals_on_those_shifts": {"margin": 0.1, "all methods": {"on_each_atom's_sign": {"agree": 14, "disagree": 0, "too_close_to_tell": 1}, "on_each_pair's_order": {"agree": 103, "disagree": 0, "too_close_to_tell": 2}}, "r²SCAN against HSE06": {"on_each_atom's_sign": {"agree": 14, "disagree": 0, "too_close_to_tell": 1}, "on_each_pair's_order": {"agree": 104, "disagree": 0, "too_close_to_tell": 1}, "mean_difference": 0.048, "mean_absolute_difference_as_percent_of_the_mean_size": 3.0, "mean_absolute_difference_in_changes_between_atoms_as_percent_of_their_mean_size": 3.9}, "PBEsol against HSE06": {"on_each_atom's_sign": {"agree": 14, "disagree": 0, "too_close_to_tell": 1}, "on_each_pair's_order": {"agree": 103, "disagree": 0, "too_close_to_tell": 2}, "mean_difference": -0.145, "mean_absolute_difference_as_percent_of_the_mean_size": 8.6, "mean_absolute_difference_in_changes_between_atoms_as_percent_of_their_mean_size": 7.3}}, "PBEsol's initial-state shifts of all the Si atoms, with no hole": [{"layer": "Si", "bonded_to": "three Si and one H", "atoms": 2, "mean_eV": -0.02, "range_eV": [-0.04, 0.0]}, {"layer": "Si", "bonded_to": "three N and one Si", "atoms": 2, "mean_eV": 0.69, "range_eV": [0.43, 0.95]}, {"layer": "Si", "bonded_to": "two N and two Si", "atoms": 6, "mean_eV": 0.87, "range_eV": [0.38, 1.06]}, {"layer": "Si", "bonded_to": "two Si, one N and one O", "atoms": 5, "mean_eV": 1.02, "range_eV": [0.7, 1.3]}, {"layer": "Si", "bonded_to": "three Si and one N", "atoms": 3, "mean_eV": 0.18, "range_eV": [-0.02, 0.52]}, {"layer": "Si", "bonded_to": "two O and two Si", "atoms": 1, "mean_eV": 1.21}, {"layer": "Si", "bonded_to": "three Si and one O", "atoms": 1, "mean_eV": 0.89}, {"layer": "Si", "bonded_to": "four Si", "atoms": 100, "mean_eV": -0.03, "range_eV": [-0.46, 0.37]}, {"layer": "amorphous Si₂N₂O", "bonded_to": "two N, one H and one O", "atoms": 2, "mean_eV": 0.64, "range_eV": [0.64, 0.65]}, {"layer": "amorphous Si₂N₂O", "bonded_to": "four N", "atoms": 15, "mean_eV": 0.99, "range_eV": [0.47, 1.37]}, {"layer": "amorphous Si₂N₂O", "bonded_to": "three N and one O", "atoms": 11, "mean_eV": 1.19, "range_eV": [0.66, 1.83]}, {"layer": "amorphous Si₂N₂O", "bonded_to": "two N and two O", "atoms": 11, "mean_eV": 1.17, "range_eV": [0.63, 1.41]}, {"layer": "amorphous Si₂N₂O", "bonded_to": "three O and one N", "atoms": 1, "mean_eV": 1.16}, {"layer": "amorphous Si₂N₂O", "bonded_to": "four O", "atoms": 1, "mean_eV": 1.62}], "median minutes for one hole on 32 CPUs, with each functional starting from the last one's orbitals": {"PBEsol": 3.2, "r²SCAN": 4.3, "HSE06": 18.2}, "run_times": ["single points of the ground state in VASP, in PBEsol, then r²SCAN, then HSE06 (244 atoms): 2,031 s on 32 vCPUs (AMD EPYC).", "single points with a core hole in VASP, in PBEsol, then r²SCAN, then HSE06, 15 runs (244 atoms): 1,260 to 1,944 s each on 32 vCPUs (AMD EPYC, Intel Xeon)."]}